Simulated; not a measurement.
{"formula": "MgPd3Au12", "space_group": "P4/mmm", "property": "plasma frequency and Fermi velocity", "method": {"name": "r²SCAN", "program": "The DFT code and BoltzTraP2 26.3.1", "known_error": "In our tests on 28 metals, its plasma frequencies missed the measured ones by 13% in the median and were mostly too high, most of all in the magnets Fe and FeSn, at 1.7 and 2.6 times the measured."}, "notes": ["BoltzTraP2 interpolated the bands from 9537 irreducible k-points. The sums over the Fermi surface are at 300 K, without spin–orbit coupling. The plasma frequency is Drude's, unscreened. All electrons are taken to have one mean free path λ, which isn't calculated. Correlations that make electrons heavier are left out."], "values": {"plasma_frequency_eV": 6.31, "rms_fermi_velocity_1e5_m_per_s": 8.94, "resistivity_times_mean_free_path_1e-16_ohm_m2": 11.9, "lowest_plasma_frequency_eV": 6.25, "highest_plasma_frequency_eV": 6.34, "resistivity_times_mean_free_path_along_best_axis_1e-16_ohm_m2": 11.8, "resistivity_times_mean_free_path_along_worst_axis_1e-16_ohm_m2": 12.2}, "structure": {"cell": {"a": 4.085, "c": 16.238}, "sites": [["Mg", "1a", 0, 0, 0], ["Pd", "1b", 0, 0, 0.5], ["Pd", "2g", 0, 0, 0.2514], ["Au", "1c", 0.5, 0.5, 0], ["Au", "1d", 0.5, 0.5, 0.5], ["Au", "2h", 0.5, 0.5, 0.2511], ["Au", "4i", 0, 0.5, 0.1259], ["Au", "4i", 0, 0.5, 0.3757]], "relaxed_in": "r²SCAN", "starting_structure": "a calculated one from the Alexandria database"}, "ground_state": {"method": "r²SCAN", "program": "dft", "energy_above_hull_meV_per_atom": 16, "magnetic_order": "none"}, "notes_on_the_results": {"notes": ["The plasma frequency is 6.34 eV in the ab plane and 6.25 along c, with a root mean square of 6.31. On their own k-mesh, these sums have 0.32 states per eV and atom at the Fermi level.", "The resistivity times λ is 11.8 × 10⁻¹⁶ Ω m² in the ab plane and 12.2 along c, with a harmonic mean of 11.9."]}, "run_times": {"this_property": ["r²SCAN single point with band energies, 34 runs (16 atoms, 196 k-points): from 8 s (bands at 40 k-points) to 2.0 min (bands at 636 k-points) on 16 vCPUs, summing to 22 min.", "BoltzTraP2, band interpolation and Boltzmann transport, 5 runs (16 atoms): from 11 s (10 bands, 40 irreducible k-points) to 36 s (11 bands, 1,309 irreducible k-points) on 4 vCPUs (AMD EPYC), summing to 1.8 min.", "BoltzTraP2, band interpolation and Boltzmann transport, 2 runs (16 atoms, 11 bands): 81 s (3,570 irreducible k-points) and 7.9 min (9,537 irreducible k-points) on 32 vCPUs (AMD EPYC).", "Together these used 11 vCPU-hours."]}}